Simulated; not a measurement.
{"formula": "V6GeAs", "space_group": "Pm-3", "property": "Bader charges", "method": {"name": "r²SCAN, with Bader's analysis of the density", "program": "our DFT code", "known_error": "In our tests on over 100 crystals, our DFT code's and VASP's mean charges of an element differed by 0.01 e in the median, and by about 0.3 e at most, in perchlorates, where our DFT code's match a calculation with all the electrons."}, "notes": ["A Bader charge is not an oxidation state: in a salt it's usually smaller, and in an alloy it also counts how the atoms share the space.", "Our own script averages the atoms' charges, and gives any maximum of the density on a bond between two like atoms of a non-metal or metalloid to those atoms.", "Electrons between the atoms, as in an electride, count as an atom's unless the density has a maximum there."], "structure": {"cell": {"a": 4.721}, "sites": [["V", "6f", 0.2523, 0, 0.5], ["Ge", "1a", 0, 0, 0], ["As", "1b", 0.5, 0.5, 0.5]], "relaxed_in": "r²SCAN", "starting_structure": "a calculated one, made by putting other elements into a structure from the Materials Project or the Crystallography Open Database and relaxing it with the learned potential PET-OMat"}, "values": {"mean_charges_e": {"V": 0.48, "Ge": -1.39, "As": -1.49}, "mean_basin_volumes_Å3": {"V": 11.5, "Ge": 18.0, "As": 18.5}}, "ground_state": {"method": "r²SCAN", "program": "our DFT code", "energy_above_hull_meV_per_atom": 0, "magnetic_order": "none"}, "run_times": {"this_property": ["Our DFT code, r²SCAN single point with Bader charges (8 atoms, 864 k-points): 21 s on 4 vCPUs (Intel Xeon)."]}}